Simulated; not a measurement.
{"formula": "Pd8As2Te", "space_group": "C2/m", "property": "electric field gradients and quadrupole couplings", "method": {"name": "r²SCAN", "program": "dft", "known_error": "In our tests on 74 crystals, 83 quadrupole couplings of various elements lay typically 10% from the measured ones, and within 25% four times in five, though small ones can be far off."}, "notes": ["The gradients are for atoms at rest. Vzz is the tensor's principal value of largest size. A coupling is the size of eQVzz/h, for the isotope's tabulated quadrupole moment Q (Stone, IAEA, INDC(NDS)-0833, 2021). A site's number counts its element's sites in the structure's order.", "Spin–orbit coupling is left out, which can move the gradients at and beside Te. In our tests it moved some heavy elements' by next to nothing, and Bi's in Bi₂Se₃ by over half."], "caution": "Some of these results are doubtful; see the notes after them.", "structure": {"cell": {"a": 14.978, "b": 4.021, "c": 6.37, "beta": 112.43}, "sites": [["Pd", "4i", 0.0924, 0, 0.4634], ["Pd", "4i", 0.176, 0, 0.9539], ["Pd", "4i", 0.3062, 0, 0.6945], ["Pd", "4i", 0.4634, 0, 0.2467], ["As", "4i", 0.3136, 0, 0.3173], ["Te", "2a", 0, 0, 0]], "relaxed_in": "r²SCAN", "starting_structure": "a calculated one from the Alexandria database"}, "values": {"sites": {"Pd1": {"Vzz_1e21_V_per_m2": null}, "Pd2": {"Vzz_1e21_V_per_m2": null}, "Pd3": {"Vzz_1e21_V_per_m2": null}, "Pd4": {"Vzz_1e21_V_per_m2": null}, "As": {"Vzz_1e21_V_per_m2": -3.49, "asymmetry": 0.83, "Vzz_axis": "at 13° to its shortest bond (to Pd)", "isotope": "75As", "quadrupole_coupling_size_MHz": 26.3, "highest_NQR_line_MHz": 14.6}, "Te": {"Vzz_1e21_V_per_m2": 5.62, "asymmetry": 0.51}}}, "ground_state": {"method": "r²SCAN", "program": "dft", "energy_above_hull_meV_per_atom": 24, "magnetic_order": "none"}, "notes_on_the_results": {"notes": ["In 10²¹ V/m², Vzz comes out as −3.99 (asymmetry 0.61) at Pd1, +1.81 (asymmetry 0.59) at Pd2, −1.02 (asymmetry 0.36) at Pd3 and +6.64 (asymmetry 0.15) at Pd4. That isn't given as a value, since it's what is left of large parts that cancel, on which our codes have disagreed.", "By Löwdin's projections, As's p orbital along the axis of Vzz holds 1.19 electrons, and the two across it 1.15 each on average. These counts move charge from anions to cations, so they compare only between sites with like neighbours, and to about 0.03 electron. In our tests an imbalance of under 0.2 electron followed the gradient poorly.", "At Te, a coarser mesh of k-points may change the gradient by up to a quarter, or by 0.04 × 10²¹ V/m² where it is small.", "Where the asymmetry is near 1, Vzz's sign and axis say little."]}, "run_times": {"this_property": ["r²SCAN single point with electric field gradients, 2 runs (11 atoms): 16 s (512 k-points) and 31 s (1,080 k-points) on 16 vCPUs (AMD EPYC).", "r²SCAN single point (11 atoms, 512 k-points): 21 s on 16 vCPUs (AMD EPYC).", "Together these used 18 vCPU-minutes."]}}